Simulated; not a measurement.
{"formula": "C8H8NO9Pr", "space_group": "P-1", "property": "Bader charges", "method": {"name": "r²SCAN+rVV10, with Bader's analysis of the density", "program": "our DFT code", "known_error": "In our tests on ten compounds of lanthanides with 4f in the core, our DFT code's charge on the lanthanide was 0.03 to 0.08 e higher than VASP's, and no other element's differed by more."}, "notes": ["Sites are numbered by element in the order of the structure's list, and are given only where an element's atoms differ by 0.05 e or more.", "A Bader charge is not an oxidation state: in a salt it's usually smaller, and in an alloy it also counts how the atoms share the space.", "Our own script averages the atoms' charges, and gives any maximum of the density on a bond between two like atoms of a non-metal or metalloid to those atoms.", "The remaining notes are on the crystal's structure and ground state.", "Pr is calculated as trivalent, with its 4f electrons held in the core, so their moment and levels are left out. Its PAW file is pslibrary's, regenerated with an added f projector that was set by agreement with VASP.", "Pr's filled 4f level can really lie above the anions' bands, and narrow the gap greatly.", "The gap in r²SCAN+rVV10 is usually too narrow, unless a real 4f level lies inside it."], "caution": "The crystal's structure or ground state is in some doubt; see the notes after the results.", "values": {"mean_charges_e": {"N": -1.34, "H": 0.42, "Pr": 2.38, "C": 0.88, "O": -1.27}, "charges_of_unlike_sites_e": {"H1": 0.64, "H2": 0.62, "H3": 0.09, "H4": 0.61, "H5": 0.53, "H6": 0.64, "H7": 0.08, "H8": 0.16, "C1": 1.4, "C2": -0.02, "C3": -0.02, "C4": 1.69, "C5": 0.07, "C6": 0.45, "C7": 1.73, "C8": 1.75}, "mean_basin_volumes_Å3": {"N": 13.8, "H": 3.3, "Pr": 16.3, "C": 7.6, "O": 15.2}}, "structure": {"cell": {"a": 7.444, "b": 8.434, "c": 9.337, "alpha": 110.63, "beta": 103.9, "gamma": 100.37}, "sites": [["N", "2i", 0.1812, 0.4734, 0.3732], ["H", "2i", 0.0757, 0.3269, 0.9313], ["H", "2i", 0.059, 0.1601, 0.7806], ["H", "2i", 0.0118, 0.1335, 0.5266], ["H", "2i", 0.0983, 1.0941, -0.0007], ["H", "2i", 0.2319, 0.567, 0.334], ["H", "2i", 0.308, 0.1886, 0.0996], ["H", "2i", 0.315, 0.3819, 0.6954], ["H", "2i", 0.4109, 0.6078, 0.5856], ["Pr", "2i", 0.3471, 0.8475, 0.1085], ["C", "2i", 0.0119, 0.341, 0.2731], ["C", "2i", 0.0495, 0.785, 0.6652], ["C", "2i", 0.0616, 0.2308, 0.4833], ["C", "2i", 0.236, 0.9263, 0.7526], ["C", "2i", 0.2301, 0.37, 0.579], ["C", "2i", 0.2858, 0.4915, 0.5205], ["C", "2i", 0.4287, 0.4532, 0.0305], ["C", "2i", 0.4846, 0.905, 0.4952], ["O", "2i", 0.0098, 0.7907, 0.1462], ["O", "2i", 0.0707, 0.6588, 0.8606], ["O", "2i", 0.1988, 0.0932, 0.0871], ["O", "2i", 0.265, 0.0591, 0.7188], ["O", "2i", 0.2963, 0.5189, 0.0586], ["O", "2i", 0.3673, 0.9086, 0.8565], ["O", "2i", 0.3896, 0.7812, 0.358], ["O", "2i", 0.4584, 0.3175, 0.0461], ["O", "2i", 0.4444, 0.1111, 0.3768]], "relaxed_in": "r²SCAN+rVV10", "starting_structure": "a measured one from the Crystallography Open Database"}, "ground_state": {"method": "r²SCAN+rVV10", "program": "our DFT code", "energy_above_hull_meV_per_atom": 119, "magnetic_order_without_4f_moments": "none"}, "notes_on_the_results": {"notes": ["The remaining notes are on the crystal's structure and ground state.", "The crystal's relaxation moved far from the starting structure."]}, "run_times": {"this_property": ["Our DFT code, r²SCAN+rVV10 single point with Bader charges (54 atoms, 96 k-points): 50 s on 16 vCPUs (AMD EPYC)."]}}